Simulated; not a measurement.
{"formula": "CaPt2In7", "space_group": "I4/mmm", "property": "Bader charges", "method": {"name": "r²SCAN, with Bader's analysis of the density", "program": "our DFT code", "known_error": "In our tests on over 100 crystals, our DFT code's and VASP's mean charges of an element differed by 0.01 e in the median, and by about 0.3 e at most, in perchlorates, where our DFT code's match a calculation with all the electrons."}, "notes": ["Sites are numbered by element in the order of the structure's list, and are given only where an element's atoms differ by 0.05 e or more.", "A Bader charge is not an oxidation state: in a salt it's usually smaller, and in an alloy it also counts how the atoms share the space.", "Our own script averages the atoms' charges, and gives any maximum of the density on a bond between two like atoms of a non-metal or metalloid to those atoms.", "Electrons between the atoms, as in an electride, count as an atom's unless the density has a maximum there.", "The values leave out spin–orbit coupling."], "values": {"mean_charges_e": {"Ca": 1.28, "Pt": -1.35, "In": 0.2}, "charges_of_unlike_sites_e": {"In1": -0.49, "In2": 0.66, "In3": 0.14}, "mean_basin_volumes_Å3": {"Ca": 14.1, "Pt": 25.8, "In": 23.7}}, "structure": {"cell": {"a": 4.623, "c": 21.673}, "sites": [["Ca", "2a", 0, 0, 0], ["Pt", "4e", 0, 0, 0.175], ["In", "2b", 0, 0, 0.5], ["In", "4d", 0, 0.5, 0.25], ["In", "8g", 0, 0.5, 0.1062]], "relaxed_in": "r²SCAN", "starting_structure": "a calculated one, made by putting other elements into a structure from the Materials Project or the Crystallography Open Database and relaxing it with the learned potential PET-OMat"}, "ground_state": {"method": "r²SCAN", "program": "our DFT code", "energy_above_hull_meV_per_atom": 5, "magnetic_order": "none"}, "run_times": {"this_property": ["Our DFT code, r²SCAN single point with Bader charges (10 atoms, 512 k-points): 29 s on 4 vCPUs (AMD EPYC)."]}}